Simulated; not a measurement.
{"material": "amorphous SiO₂/largely crystalline HfO₂ with an oxide layer of 75% Be and 25% Ca", "family": "dipole layers between amorphous silica and largely crystalline hafnia", "design": {"dopant": "Be", "codopant": "Ca", "share": 25}, "added_cations_1e14_per_cm2": {"Be": 5.44, "Ca": 1.81}, "method": "Learned potentials made this structure. NEP89 quenched the two films, and PET-MAD relaxed them, and then, with every mass set to 25 u, melted the middle of the stack at 5000 K, held it at 3200 K for 4.5 ps, cooled it to 1400 K in 9 ps and then to 100 K, and relaxed it. r²SCAN at 500 eV (PAW, Γ point, dipole correction) then relaxed it for up to 12 steps, towards 0.12 eV/Å. Atoms tagged 0 stayed where the potentials put them, and those tagged 2 moved as one body. The undoped stacks' and crystalline oxides' values were calculated beforehand in the DFT code, with the same PAW files. A threshold shift is the vacuum step of a blank, which is the same stack with a layer of HfO₂, less this stack's.", "check_against_measurements": "This method missed its check: for six elements, differences between mean shifts were 0.32 V off, where 0.25 was allowed and predicting no change gives 0.44. That supports a large change's direction, and not its size. The other quantities are unchecked. No measured shift was compared for Be. No measured shift was compared for Ca.", "limits": "There is no silicon channel, gate metal or fixed charge, and the layer was put at the interface by hand. The potentials have no explicit long-range electrostatics. PET-MAD's energies favour large dipoles more than r²SCAN's do, so it probably exaggerates differences between layers. The slab's free faces can set its gap. The melt's height is fixed by an assumed volume for each oxide, which the added thickness mostly repeats.", "note": "This is one small glass. Its step scatters from glass to glass by 0.6 to 1.2 V, depending on the layer, so only the mean of many is a prediction. A state's shares are as the DFT code divides it among the atoms, and another division would give other shares.", "zero_of_the_shifts": "The blank only adds HfO₂ to HfO₂, which should shift nothing, yet its vacuum step lies 0.26 ± 0.05 V from that of the stack with no layer, for an unknown cause. So the zero of these shifts is unsure by about that much, and those from the blank were mostly more negative than the measured ones. This layer's mean shift is negative from the blank and positive from the stack with no layer, so the calculation doesn't show which way it moves a threshold.", "threshold_shift_of_all_cells_V": {"mean": -0.222, "standard_error": 0.069, "cells": 128, "mean_from_the_stack_with_no_layer": 0.042}, "r2SCAN": {"vacuum_step_hafnia_less_silica_eV": -2.301, "slab_gap_eV": 3.632, "highest_filled_state_shares": {"O": 0.95, "Si": 0.04, "Hf": 0.0, "Be": 0.01, "Ca": 0.0}, "lowest_empty_state_shares": {"O": 0.39, "Si": 0.0, "Hf": 0.6, "Be": 0.0, "Ca": 0.0}, "threshold_shift_V": 0.757, "largest_force_left_eV_per_angstrom": 0.02, "dopants": {"Be": {"effective_coordination_number": 3.03, "oxygen_bond_angstrom": 1.57, "share_of_its_oxygens_on_Si": 0.62, "share_of_its_oxygens_on_Hf": 0.38}, "Ca": {"effective_coordination_number": 5.64, "oxygen_bond_angstrom": 2.329, "share_of_its_oxygens_on_Si": 0.17, "share_of_its_oxygens_on_Hf": 1.0}}, "Si_O_Si_bridges": 40, "oxygens_on_one_Si": 16, "O_O_bonds": 0}, "structure_from_the_learned_potentials": {"cell_angstrom": [10.5, 10.5, 28.0], "elements": "O Si Si Si O O O Si O O O O O O O Si O O Si Si O O Si O O Si O O Si O Si O Si O Si O O O Si O O O O O Si Si O O O Si O O O O Si O O Si O O O O O Si O Si O Si Si Si O O O O O Hf O Hf O O Hf Hf Hf Hf Hf O O O Hf O O O O Hf O Hf O O O O O O O O O O O O O Hf O Hf Hf O Hf Hf O O O O Hf Hf O O O Hf O O Hf O Hf Hf Hf O O O Hf O O O O Hf O O Be O Be O O O Be O Ca O O Ca Be Be Be O", "tags": "1110101001101010110001001000111010000111111011110110101010000101001110101111211111112121212222212212122212221221222111112111222111222211221221211111111111111111", "positions_angstrom": [[8.048, 6.783, 9.805], [6.563, 9.74, 10.426], [4.179, 6.115, 11.345], [6.634, 8.382, 7.505], [1.408, 0.005, 14.886], [3.826, 2.789, 8.82], [6.085, 0.722, 10.413], [9.465, 2.589, 8.272], [0.504, 2.255, 7.809], [10.093, 8.431, 10.737], [10.249, 5.832, 10.841], [0.215, 10.23, 7.766], [7.845, 9.391, 11.335], [9.564, 5.928, 6.085], [5.545, 8.815, 11.478], [0.152, 10.073, 6.131], [3.176, 2.407, 11.229], [7.735, 2.033, 12.024], [8.408, 1.641, 5.836], [4.251, 2.934, 7.28], [5.741, 6.997, 7.506], [3.132, 2.886, 16.86], [5.97, 5.375, 7.427], [7.142, 5.053, 6.364], [10.093, 3.284, 11.836], [5.689, 0.572, 6.098], [8.088, 7.968, 6.961], [10.138, 7.206, 8.396], [2.435, 0.999, 11.139], [4.217, 6.049, 12.906], [7.062, 5.525, 10.171], [8.391, 1.663, 7.47], [4.143, 3.33, 10.323], [6.766, 9.087, 8.947], [2.854, 0.858, 6.143], [1.548, 0.157, 5.471], [4.211, 0.313, 5.428], [1.333, 0.965, 9.965], [9.666, 7.075, 9.94], [7.955, 4.64, 11.15], [5.866, 6.328, 11.023], [9.55, 9.073, 13.316], [5.618, 3.259, 10.894], [4.683, 4.481, 6.981], [9.393, 9.498, 11.76], [3.875, 8.91, 11.689], [3.653, 4.903, 10.445], [9.144, 2.226, 9.772], [3.076, 2.492, 6.218], [9.173, 1.986, 11.372], [2.324, 2.586, 14.527], [6.43, 4.784, 8.863], [7.256, 7.337, 13.303], [9.149, 4.119, 7.876], [9.446, 4.774, 11.801], [2.651, 0.53, 7.754], [3.432, 7.519, 10.959], [9.586, 7.378, 6.862], [9.504, 0.503, 5.437], [8.792, 3.213, 5.437], [6.974, 1.133, 5.247], [3.363, 10.194, 10.882], [6.045, 9.573, 6.592], [2.812, 3.836, 15.467], [5.433, 1.809, 7.134], [8.686, 4.574, 6.382], [1.728, 0.863, 12.559], [6.958, 0.858, 15.488], [1.313, 1.413, 13.99], [1.196, 0.878, 8.387], [9.847, 0.526, 11.59], [10.424, 8.464, 5.965], [8.653, 7.674, 15.198], [4.139, 4.601, 15.063], [4.396, 7.316, 15.248], [4.654, 1.345, 17.239], [10.138, 1.232, 20.938], [1.606, 6.539, 17.183], [3.214, 0.031, 16.779], [8.756, 5.205, 18.347], [10.272, 8.909, 15.239], [10.095, 3.825, 18.611], [10.144, 9.07, 18.6], [6.688, 9.348, 18.681], [6.638, 5.011, 22.326], [1.167, 5.107, 18.546], [4.889, 8.963, 22.691], [4.93, 7.909, 19.071], [4.889, 7.595, 21.22], [6.917, 0.882, 17.26], [3.133, 3.76, 20.74], [6.637, 6.479, 20.932], [10.141, 3.76, 20.744], [10.137, 5.009, 22.329], [3.135, 1.231, 20.935], [9.2, 3.495, 15.003], [4.885, 3.714, 22.691], [1.39, 8.96, 22.692], [1.47, 7.849, 15.201], [10.136, 6.479, 20.936], [1.438, 7.812, 19.081], [1.39, 3.713, 22.703], [1.387, 0.902, 22.753], [8.387, 0.906, 22.752], [9.99, 10.076, 16.796], [8.384, 6.158, 22.75], [6.644, 3.758, 20.743], [4.888, 0.904, 22.745], [6.366, 5.693, 17.315], [4.888, 2.345, 21.22], [6.645, 9.008, 20.737], [2.939, 3.907, 18.679], [1.387, 7.594, 21.218], [1.386, 6.156, 22.75], [8.388, 7.596, 21.218], [8.161, 6.686, 17.087], [8.461, 2.484, 19.017], [10.081, 3.081, 16.746], [1.383, 2.605, 19.053], [8.323, 7.854, 19.004], [10.138, 10.256, 22.324], [3.007, 9.365, 18.699], [1.292, 10.333, 18.747], [10.355, 2.026, 14.216], [3.139, 6.48, 20.936], [6.64, 10.26, 22.322], [10.14, 9.009, 20.736], [10.247, 7.483, 17.139], [4.931, 6.978, 17.211], [8.459, 10.355, 18.945], [1.387, 2.347, 21.227], [8.39, 2.349, 21.225], [3.137, 10.256, 22.322], [8.393, 3.714, 22.702], [5.344, 1.072, 15.386], [6.622, 8.252, 17.03], [3.136, 5.009, 22.327], [6.641, 1.231, 20.933], [4.757, 2.764, 18.863], [4.889, 6.156, 22.753], [8.391, 8.963, 22.694], [3.078, 9.013, 15.17], [3.137, 9.008, 20.735], [3.035, 8.091, 17.141], [6.467, 2.021, 11.161], [7.492, 10.033, 14.795], [6.373, 7.499, 12.107], [8.323, 5.28, 15.554], [3.527, 5.63, 17.851], [1.669, 4.938, 15.854], [4.272, 5.975, 14.389], [3.55, 9.072, 13.251], [1.091, 1.242, 17.001], [7.714, 2.264, 15.206], [9.283, 5.196, 13.364], [6.78, 3.989, 18.551], [8.34, 6.287, 14.214], [7.812, 8.605, 14.154], [8.112, 1.177, 18.305], [4.875, 10.452, 18.71]]}, "structure_after_r2SCAN": {"cell_angstrom": [10.5, 10.5, 28.0], "elements": "O Si Si Si O O O Si O O O O O O O Si O O Si Si O O Si O O Si O O Si O Si O Si O Si O O O Si O O O O O Si Si O O O Si O O O O Si O O Si O O O O O Si O Si O Si Si Si O O O O O Hf O Hf O O Hf Hf Hf Hf Hf O O O Hf O O O O Hf O Hf O O O O O O O O O O O O O Hf O Hf Hf O Hf Hf O O O O Hf Hf O O O Hf O O Hf O Hf Hf Hf O O O Hf O O O O Hf O O Be O Be O O O Be O Ca O O Ca Be Be Be O", "tags": "1110101001101010110001001000111010000111111011110110101010000101001110101111211111112121212222212212122212221221222111112111222111222211221221211111111111111111", "positions_angstrom": [[8.03, 6.737, 9.858], [6.568, 9.634, 10.471], [4.173, 5.884, 11.421], [6.634, 8.382, 7.505], [1.328, -0.314, 14.892], [3.826, 2.789, 8.82], [6.135, 0.627, 10.543], [9.465, 2.589, 8.272], [0.504, 2.255, 7.809], [10.105, 8.347, 10.718], [10.266, 5.732, 10.769], [0.215, 10.23, 7.766], [7.82, 9.177, 11.397], [9.564, 5.928, 6.085], [5.526, 8.682, 11.476], [0.152, 10.073, 6.131], [3.248, 2.187, 11.245], [7.777, 2.017, 12.098], [8.408, 1.641, 5.836], [4.251, 2.934, 7.28], [5.741, 6.997, 7.506], [2.985, 2.395, 16.892], [5.97, 5.375, 7.427], [7.142, 5.053, 6.364], [10.137, 3.203, 11.841], [5.689, 0.572, 6.098], [8.088, 7.968, 6.961], [10.138, 7.206, 8.396], [2.439, 0.818, 11.136], [4.13, 5.572, 12.947], [7.065, 5.448, 10.193], [8.391, 1.663, 7.47], [4.152, 3.194, 10.348], [6.766, 9.087, 8.947], [2.854, 0.858, 6.143], [1.548, 0.157, 5.471], [4.211, 0.313, 5.428], [1.34, 0.896, 9.966], [9.664, 7.001, 9.924], [7.988, 4.534, 11.111], [5.85, 6.177, 11.09], [9.694, 8.983, 13.262], [5.637, 3.164, 10.902], [4.683, 4.481, 6.981], [9.39, 9.393, 11.736], [3.866, 8.732, 11.741], [3.624, 4.746, 10.453], [9.131, 2.222, 9.772], [3.076, 2.492, 6.218], [9.183, 1.935, 11.362], [2.312, 2.232, 14.492], [6.43, 4.784, 8.863], [7.071, 7.079, 13.384], [9.149, 4.119, 7.876], [9.479, 4.696, 11.77], [2.651, 0.53, 7.754], [3.432, 7.303, 11.108], [9.586, 7.378, 6.862], [9.504, 0.503, 5.437], [8.792, 3.213, 5.437], [6.974, 1.133, 5.247], [3.325, 9.976, 10.894], [6.045, 9.573, 6.592], [2.73, 3.41, 15.528], [5.433, 1.809, 7.134], [8.686, 4.574, 6.382], [1.69, 0.6, 12.528], [6.757, 0.471, 15.553], [1.274, 1.076, 13.98], [1.196, 0.878, 8.387], [9.77, 0.43, 11.503], [10.424, 8.464, 5.965], [8.55, 7.323, 15.219], [4.051, 4.259, 15.243], [4.295, 6.907, 15.247], [4.485, 0.809, 17.319], [9.96, 0.621, 20.967], [1.415, 6.002, 17.261], [3.072, -0.525, 16.836], [8.582, 4.614, 18.323], [10.165, 8.568, 15.118], [9.916, 3.247, 18.636], [9.986, 8.504, 18.604], [6.509, 8.703, 18.72], [6.46, 4.4, 22.355], [0.988, 4.528, 18.586], [4.711, 8.352, 22.72], [4.775, 7.288, 19.073], [4.712, 6.984, 21.249], [6.735, 0.448, 17.294], [2.956, 3.15, 20.77], [6.46, 5.868, 20.961], [9.963, 3.15, 20.772], [9.96, 4.399, 22.358], [2.958, 0.621, 20.964], [9.077, 3.034, 15.006], [4.707, 3.103, 22.72], [1.213, 8.349, 22.721], [1.319, 7.477, 15.151], [9.959, 5.869, 20.965], [1.293, 7.223, 19.124], [1.212, 3.102, 22.732], [1.209, 0.292, 22.782], [8.21, 0.295, 22.781], [9.882, 9.555, 16.814], [8.206, 5.547, 22.779], [6.467, 3.148, 20.772], [4.711, 0.293, 22.774], [6.228, 5.102, 17.3], [4.71, 1.734, 21.248], [6.467, 8.397, 20.766], [2.748, 3.352, 18.731], [1.209, 6.984, 21.247], [1.209, 5.545, 22.779], [8.211, 6.986, 21.247], [8.019, 6.129, 17.08], [8.303, 1.891, 19.059], [9.914, 2.562, 16.746], [1.201, 2.019, 19.077], [8.135, 7.248, 19.038], [9.96, 9.646, 22.352], [2.867, 8.761, 18.722], [1.149, 9.732, 18.783], [10.313, 1.722, 14.155], [2.962, 5.87, 20.965], [6.462, 9.649, 22.351], [9.962, 8.398, 20.765], [10.081, 6.888, 17.229], [4.757, 6.352, 17.186], [8.269, 9.752, 18.927], [1.209, 1.736, 21.256], [8.212, 1.738, 21.254], [2.959, 9.645, 22.351], [8.215, 3.104, 22.731], [5.154, 0.727, 15.451], [6.46, 7.663, 17.026], [2.959, 4.398, 22.356], [6.464, 0.62, 20.962], [4.566, 2.177, 18.938], [4.712, 5.546, 22.782], [8.213, 8.352, 22.722], [2.964, 8.551, 15.186], [2.959, 8.397, 20.764], [2.869, 7.508, 17.149], [6.503, 1.955, 11.225], [7.242, 9.621, 14.876], [6.395, 7.39, 12.086], [8.229, 4.86, 15.466], [3.372, 5.075, 17.966], [1.538, 4.466, 15.893], [4.198, 5.554, 14.413], [3.56, 8.847, 13.317], [0.952, 0.701, 17.05], [7.593, 1.816, 15.24], [9.304, 5.162, 13.3], [6.604, 3.401, 18.566], [8.286, 5.99, 14.18], [7.416, 8.157, 14.448], [7.936, 0.597, 18.332], [4.741, 9.854, 18.748]]}, "run_times": ["melt and quench of 2 cells with the learned potential PET-MAD, 64 runs (160 atoms): 3,147 to 11,234 s each on 4 vCPUs (AMD EPYC, Intel Xeon).", "r²SCAN relaxation, 128 runs (160 atoms): 100 to 1,109 s each on 16 vCPUs (AMD EPYC, Intel Xeon).", "HSE06 single point, 4 runs (160 atoms): 388 to 697 s each on 16 vCPUs (AMD EPYC, Intel Xeon)."]}